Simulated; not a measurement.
{"formula": "Ba2Sr3Ag4", "space_group": "P2_1/c", "property": "Bader charges", "method": {"name": "r²SCAN, with Bader's analysis of the density", "program": "our DFT code", "known_error": "In our tests on over 100 crystals, our DFT code's and VASP's mean charges of an element differed by 0.01 e in the median, and by about 0.3 e at most, in perchlorates, where our DFT code's match a calculation with all the electrons."}, "notes": ["Sites are numbered by element in the order of the structure's list, and are given only where an element's atoms differ by 0.05 e or more.", "A Bader charge is not an oxidation state: in a salt it's usually smaller, and in an alloy it also counts how the atoms share the space.", "Our own script averages the atoms' charges, and gives any maximum of the density on a bond between two like atoms of a non-metal or metalloid to those atoms.", "Electrons between the atoms, as in an electride, count as an atom's unless the density has a maximum there."], "values": {"mean_charges_e": {"Ba": 1.09, "Sr": 1.22, "Ag": -1.46}, "charges_of_unlike_sites_e": {"Sr1": 1.17, "Sr2": 1.25}, "mean_basin_volumes_Å3": {"Ba": 34.8, "Sr": 24.2, "Ag": 44.4}}, "structure": {"cell": {"a": 8.76, "b": 8.764, "c": 8.733, "beta": 107.37}, "sites": [["Ba", "4e", 0.3004, 0.1768, 0.4163], ["Sr", "2a", 0, 0, 0], ["Sr", "4e", 0.2569, 0.6732, 0.2482], ["Ag", "4e", 0.001, 0.1169, 0.6171], ["Ag", "4e", 0.4158, 0.532, 0.6162]], "relaxed_in": "r²SCAN", "starting_structure": "a calculated one from the Alexandria database"}, "ground_state": {"method": "r²SCAN", "program": "our DFT code", "energy_above_hull_meV_per_atom": 4, "magnetic_order": "none"}, "run_times": {"this_property": ["Our DFT code, r²SCAN single point with Bader charges (18 atoms, 144 k-points): 32 s on 16 vCPUs (AMD EPYC)."]}}